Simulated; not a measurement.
{"formula": "CoNbO4", "space_group": "C2/m", "property": "self-trapping of a carrier as a small polaron", "of": {"carrier": "electron"}, "method": {"name": "r²SCAN supercell at one k-point, searched from several distortions in PBEsol, with the carrier's self-interaction avoided by taking its energy from an orbital of the distorted, neutral cell and its forces from a run with a twentieth of it, and corrected for the cell's size", "program": "VASP 6.6.1, with our DFT code for the permittivities, and pydefect 0.10.1 for the correction", "known_error": "In 34 cases in oxides and halides, of which only three were free holes, it agreed with measurement on whether a carrier traps itself."}, "notes": ["The remaining notes are on the crystal's structure and ground state.", "The gap in r²SCAN is typically 20 to 30% too narrow, by our tests."], "caution": "The crystal's structure or ground state is in some doubt; see the notes after the results.", "structure": {"cell": {"a": 12.076, "b": 3.794, "c": 6.447, "beta": 107.84}, "sites": [["Co", "4i", 0.2047, 0, 0.3278], ["Nb", "4i", 0.1048, 0, 0.7371], ["O", "4i", 0.0571, 0, 0.3623], ["O", "4i", 0.1438, 0, 0.0272], ["O", "4i", 0.2635, 0, 0.6384], ["O", "4i", 0.3582, 0, 0.3021]], "relaxed_in": "r²SCAN", "starting_structure": "a measured one from the Crystallography Open Database"}, "values": {"trapping_energy_eV": null}, "ground_state": {"method": "r²SCAN", "program": "our DFT code", "energy_above_hull_meV_per_atom": 38, "magnetic_order": "none"}, "notes_on_the_results": {"notes": ["The supercell has 96 atoms, and its images lie 10.0 Å apart. In that cell, at one mean-value k-point, away from Γ, VASP relaxed two starting distortions with PBEsol, in which none gave a state that counts as trapped, and then the likeliest of them with r²SCAN. In r²SCAN, at that k-point, the undistorted cell's lowest empty orbital is 82% on Co and 13% on O, counting only what lies within spheres about the atoms, which would miss much of it if it is s-like. The electron's level is the energy of the lowest empty orbital of the distorted, neutral cell.", "Self-trapping energy: not settled, since an electron can make low-spin Co high-spin, which this method can't follow. In LiCoO₂, it binds one by only 0.3 eV, where HSE06 gives 1.35 (Hoang and Johannes, 2014).", "In the lowest state whose relaxation finished in r²SCAN, the electron costs 0.06 eV more than a free one at the conduction-band bottom, and its level lies 0.27 eV below that edge. These numbers, and the structure below, are only for information and may be wrong.", "34% of its orbital is on one Co, with 42% in all on three more Co, up to 6.4 Å away. The first Co's 6 bonds to O, of 1.83 to 1.93 Å, change by between −0.02 and +0.07 Å.", "These energies already include pydefect's correction for the cell's small size, mostly for the ions' polarisation beyond it. It lowers the electron's energy by 0.12 eV and deepens its level by 0.20 eV, but those parts depend on the supercell. The correction uses a high-frequency permittivity of 5.8 to 8.7 by axis, and a static permittivity of 8.9 to 18.2 by axis.", "The remaining notes are on the crystal's structure and ground state.", "Learned potentials relaxed some other structures of this formula and put them higher, and DFT didn't calculate them, so one may still be lower."]}, "run_times": {"this_property": ["Our DFT code, r²SCAN single point (12 atoms, 72 k-points): 6 s on 4 vCPUs (AMD EPYC).", "Our DFT code, r²SCAN DFPT Γ-point phonons, permittivity and Born charges with their ground state (12 atoms, 160 k-points, further k-points of its own for the field's response): 1.7 min on 16 vCPUs (AMD EPYC).", "pydefect, finite-size charge corrections, 2 runs: 3 s each on 4 vCPUs."]}}